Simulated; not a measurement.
{"formula": "La4N2TeSe2", "space_group": "C2/m", "property": "electronic permittivity and Born charges", "method": {"name": "HSE06 perturbation theory, with the ions held, on the structure from r²SCAN+rVV10", "program": "dft", "known_error": "In our tests of HSE06 on 19 crystals without moments, the electronic permittivity was typically 2% from the measured one, and at worst 35% too low."}, "notes": ["The indices and the reflectance, at normal incidence, hold well below the gap and above the vibrations, and the polarisability is by Clausius and Mossotti's relation. A single permittivity is a mean over directions, and the single index and the reflectance follow from the mean electronic permittivity. The principal indices are listed lowest first, and the birefringence is their spread.", "Tensors have x along a and y in the plane of a and b, and a Born tensor is that of the atom at its site's listed position, with a row for each direction of the field. An element's sites are numbered in the structure's order.", "The structure's stability wasn't tested in HSE06.", "The values leave out spin–orbit coupling.", "The remaining notes are on the crystal's structure and ground state.", "The gap in r²SCAN+rVV10 is typically 20 to 30% too narrow, by our tests."], "caution": "Some of these results are doubtful; see the notes after them.", "values": {"electronic_permittivity": 6.34, "refractive_index": 2.52, "principal_refractive_indices": [2.441, 2.547, 2.566], "birefringence": 0.125, "reflectance_below_the_gap": 0.186, "electronic_polarisability_Å3_per_formula_unit": 39.0, "electronic_permittivity_tensor": [[6.47, 0, 0.08], [0, 6.59, 0], [0.08, 0, 5.97]], "born_charges_e": [{"site": "La1", "mean": 3.85, "tensor": [[3.91, 0, 0.72], [0, 4.4, 0], [0.77, 0, 3.25]]}, {"site": "La2", "mean": 3.88, "tensor": [[4.66, 0, -0.23], [0, 3.51, 0], [-0.2, 0, 3.48]]}, {"site": "N", "mean": -3.88, "tensor": [[-4.81, 0, -0.71], [0, -3.73, 0], [-0.96, 0, -3.12]]}, {"site": "Te", "mean": -2.47, "tensor": [[-1.54, 0, 0.25], [0, -2.42, 0], [0.29, 0, -3.45]]}, {"site": "Se", "mean": -2.62, "tensor": [[-2.99, 0, 0.08], [0, -2.98, 0], [0.24, 0, -1.89]]}]}, "structure": {"cell": {"a": 16.632, "b": 4.073, "c": 8.637, "beta": 119.39}, "sites": [["La", "4i", 0.2297, 0, 0.3081], ["La", "4i", 0.474, 0, 0.6875], ["N", "4i", 0.3267, 0, 0.6183], ["Te", "2a", 0, 0, 0], ["Se", "4i", 0.117, 0, 0.6704]], "relaxed_in": "r²SCAN+rVV10", "starting_structure": "a calculated one from the Alexandria database"}, "ground_state": {"method": "r²SCAN+rVV10", "program": "dft", "energy_above_hull_meV_per_atom": 102, "magnetic_order": "none"}, "notes_on_the_results": {"notes": ["Where the gap without exact exchange is narrow or closed, as it is here, HSE06's electronic permittivity can be far off."]}, "run_times": {"this_property": ["HSE06 single point (9 atoms, 36 k-points): 53 s on 16 vCPUs (Intel Xeon).", "HSE06 DFPT permittivity and Born charges with their ground state (9 atoms, 36 k-points, 432-point k-mesh for the field's response in a reduced basis, 504-point k-mesh for the sum of the electric susceptibility, 12-point k-mesh for the exact exchange in that response): 44 min on 32 vCPUs (Intel Xeon).", "Together these used 24 vCPU-hours."]}}